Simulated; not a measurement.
{"formula": "C18H15N3O4", "space_group": "P-1", "property": "spin–orbit splittings at the band edges", "method": {"name": "r²SCAN with spin–orbit coupling", "program": "dft", "known_error": "In our tests on 11 semiconductors with no atom heavier than tellurium, r²SCAN's split-off energies were typically 5% under the measured ones (in Carrier and Wei, arXiv:cond-mat/0403409), while its gaps are usually too narrow, and its spin splittings have had only one test against measurement (Sakano et al., arXiv:1205.3005)."}, "notes": ["The bands, and so the gap, were made self-consistent with spin–orbit coupling, with no atom moved.", "The crystal has an inversion, which with time reversal keeps every level twofold, so no band's spins are split.", "Coordinates of k are in the reciprocal axes of the conventional cell.", "The remaining notes are on the crystal's structure and ground state.", "In a crystal of molecules, the gap in r²SCAN+rVV10 was typically 35 to 45% narrower than by G₀W₀ in our tests."], "structure": {"cell": {"a": 8.423, "b": 9.639, "c": 9.944, "alpha": 80.15, "beta": 68.23, "gamma": 81.57}, "sites": [["C", "2i", -0.0038, 0.2895, 0.3506], ["C", "2i", 0.1209, 0.6079, 0.7062], ["C", "2i", 0.1322, 0.614, 0.841], ["C", "2i", 0.1558, 0.0679, 0.3324], ["C", "2i", 0.1779, 0.6343, 0.2392], ["C", "2i", 0.1746, 0.092, 0.8437], ["C", "2i", 0.2196, 0.5045, 0.6199], ["C", "2i", 0.2382, 0.5114, 0.8925], ["C", "2i", 0.25, 0.5093, 0.0384], ["C", "2i", 0.23, 0.047, 0.961], ["C", "2i", 0.2367, 0.0203, 0.7222], ["C", "2i", 0.3303, 0.4068, 0.6697], ["C", "2i", 0.3363, 0.4071, 0.8079], ["C", "2i", 0.345, 0.9272, 0.9576], ["C", "2i", 0.3547, 0.901, 0.717], ["C", "2i", 0.4059, 0.8538, 0.8371], ["C", "2i", 0.4411, 0.2743, 0.4523], ["C", "2i", 0.422, 0.8269, 0.5885], ["H", "2i", 0.0583, 0.6965, 0.9058], ["H", "2i", 0.0828, 0.184, 0.8478], ["H", "2i", 0.1156, 0.0561, 0.4503], ["H", "2i", 0.106, 0.7335, 0.272], ["H", "2i", 0.1204, 0.5468, 0.3192], ["H", "2i", 0.1458, 0.9706, 0.2959], ["H", "2i", 0.2087, 0.5034, 0.5151], ["H", "2i", 0.1821, 0.1049, 0.0544], ["H", "2i", 0.1961, 0.0568, 0.6298], ["H", "2i", 0.2874, 0.0966, 0.2839], ["H", "2i", 0.3112, 0.635, 0.2281], ["H", "2i", 0.3454, 0.3187, 0.4053], ["H", "2i", 0.4157, 0.3268, 0.8499], ["H", "2i", 0.3875, 0.8906, 0.0492], ["H", "2i", 0.5076, 0.2412, 0.1627], ["O", "2i", 0.0426, 0.3093, 0.4475], ["O", "2i", 0.0438, 0.1745, 0.283], ["O", "2i", 0.1668, 0.624, 0.1003], ["O", "2i", 0.3259, 0.4147, 0.0948], ["N", "2i", 0.3491, 0.85, 0.4836], ["N", "2i", 0.4393, 0.3067, 0.5803], ["N", "2i", 0.4313, 0.7701, 0.3826]], "relaxed_in": "r²SCAN+rVV10", "starting_structure": "a measured one from the Crystallography Open Database"}, "values": {"r²SCAN_gap_without_the_coupling_eV": 2.74, "r²SCAN_gap_with_the_coupling_eV": 2.74, "valence_top_at": "zone-boundary point k = (0, 0.5, 0.5)", "conduction_bottom_at": "zone-boundary point k = (0, 0, 0.5)", "valence_spin_splitting_meV": 0, "valence_spin_splitting_coefficient_α_eV_Å": 0, "conduction_spin_splitting_meV": 0, "conduction_spin_splitting_coefficient_α_eV_Å": 0}, "ground_state": {"method": "r²SCAN+rVV10", "program": "dft", "energy_above_hull_meV_per_atom": 252, "magnetic_order": "none"}, "notes_on_the_results": {"notes": ["Without the coupling, neither edge is a threefold level that lies clear of the other bands, so no split-off energy is given.", "The remaining notes are on the crystal's structure and ground state.", "Its volume ends 7% smaller than in the measured structure from which it began. The calculation leaves out thermal and zero-point expansion."]}, "run_times": {"this_property": ["r²SCAN single point, 2 runs (80 atoms): 7 s (18 k-points) and 34 s (64 k-points) on 16 vCPUs.", "r²SCAN single point with band energies, 2 runs (80 atoms, 18 k-points): 23 s (bands at 15 k-points) and 47 s (bands at 68 k-points) on 16 vCPUs (Intel Xeon).", "r²SCAN+SOC single point with band energies (80 atoms, 18 k-points, with a search for the band edges over many further k-points): 60 s on 16 vCPUs (Intel Xeon).", "Together these used 46 vCPU-minutes."]}}